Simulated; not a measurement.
{"reaction": "Pt(MeCp)2 → Pt(MeCp) + MeCp", "what": "Loss of MeCp from bis(methylcyclopentadienyl)platinum as a radical, in the gas", "ligands": {"MeCp": "methylcyclopentadienyl"}, "about": "Each species is calculated as one uncharged molecule in vacuum, in its lowest form found, whatever its form in a real solid, liquid or vapour. Molecules are chosen to fill series, and some have never been made.", "series": ["Loss of MeCp from M(MeCp)2 as a radical, in the gas", "Loss of X from PtX2 as a radical, in the gas"], "method": {"program": "The DFT code, in Gaussian basis sets, with all electrons and scalar relativity (X2C).", "structures": "Shapes, conformers and spins were searched with the learned potential OrbMol-v2. The lowest few of each spin were then relaxed in PBE0-D3(BJ), which also gave the harmonic vibrations. That used x2c-TZVPPall on C and H, and the energies' basis on other atoms.", "energies": "Single points on those structures, each with a search for lower electronic states, in x2c-TZVPPall (quadruple zeta from K on) with added diffuse functions, and with no counterpoise correction. Open shells are unrestricted, and so is a singlet where that lowers it. Each species has the spin that is lowest in ωB97M-V, which is the main method. ωB97M(2) is a double hybrid. Its second-order term can fail badly for a partly filled d shell, above all in the first row.", "CCSD(T)": "On restricted Hartree–Fock orbitals, in x2c-TZVPPall, plus MP2's change on going to x2c-QZVPPall with added diffuse functions. Hf to Hg instead have cc-pwCVTZ-PP and cc-pwCVQZ-PP, with core potentials. The valence is correlated, with any shells just under it, and the rest is frozen. It isn't extrapolated to a complete basis.", "thermal_terms": "An ideal gas at 1 bar, of rigid rotors with PBE0-D3(BJ)'s unscaled harmonic vibrations. The entropy of modes under about 100 cm⁻¹ is damped by Grimme's formula. Only one conformer counts, so entropies and free energies of floppy molecules are rough. All the methods share these terms, and the spin–orbit shift.", "charges_and_bond_orders": "Intrinsic charges and spin populations come from the DFT code's own form of intrinsic atomic orbitals, and bond orders are Wiberg–Mayer indices in similar orbitals.", "spin_orbit_coupling": "Its shift is that of self-consistent two-component PBE0, in a triple-zeta basis with spin–orbit core potentials on heavy atoms. A light degenerate radical has its first-order lowering instead, and a free F, Cl or Br atom has its hydride's shift plus that lowering (an atom's from the DFT code's built-in PBE atom)."}, "check_against_measurements": "This reaction counts as unchecked, as the check had too few cases like it. On 30 measured transition metals' bond enthalpies (nearly all to F, Cl or methyl, and none of them to Zr or Hf), ωB97M-V is off by a mean of 18 kJ/mol (4.8%), and passes the marks that were set beforehand.", "check_of_the_search": "Of 139 random reactions that were searched again, with 2.5 times the effort and other random starts, 0 of 263 species and 2 of 32 saddles came out over 4 kJ/mol lower. The largest fall in a barrier was 41 kJ/mol (13%). The reaction enthalpies moved by a mean of 0.1 kJ/mol (0.04%). That leaves out 1 whose repeat hadn't ended.", "products_less_reactants": {"enthalpy_at_298_K_kJ_per_mol": {"ωB97M-V": 328.6, "PBE0-D3(BJ)": 317.0, "r²SCAN-D4": 303.4, "ωB97M(2)": 363.1, "CCSD(T)": 337.1}, "agreement": "The 5 values agree on its sign. They span 60 kJ/mol, or 18% of ωB97M-V's.", "its_parts_kJ_per_mol": {"ωB97M-V electronic energy": 339.8, "spin–orbit shift": 1.9, "PBE0-D3(BJ) zero-point energy": -14.7, "heating to 298 K": 1.5}, "PBE0-D3(BJ)_entropy_at_298_K_J_per_mol_K": 221, "ωB97M-V_Gibbs_energy_at_1_bar_kJ_per_mol": {"298 K": 263, "500 K": 217, "700 K": 171}, "D3(BJ)_dispersion's_part_of_PBE0's_value_kJ_per_mol": 17.9}, "the_broken_bond_in_PBE0-D3(BJ)": {"ligand": "MeCp", "binds": "by 3 of its 5 possible donor atoms", "distances_Å": {"Pt–C": [2.102, 2.221, 2.24, 2.768, 2.774]}, "sum_of_those_bonds'_orders": 1.17, "ligand's_intrinsic_charge_e": -0.31, "ligand's_Bader_charge_e": -0.14, "electronic_energy_to_part_the_unrelaxed_fragments_kJ_per_mol": 404, "their_relaxation_afterwards_kJ_per_mol": {"the rest": -36, "the ligand": -38}}, "ceilings_on_the_rate": {"method": "A rough ceiling, as no path was searched: the equilibrium constant, times the rate at which the two products would rejoin if every collision of hard spheres 5 Å across did so, and at most kT/h. A barrier to rejoining, a change of spin or the need to line up makes the real rate lower, perhaps by powers of ten. It's the forward rate alone, in the high-pressure limit, so a small molecule at a reactor's pressure can be far slower, and a surface far faster. The rates aren't checked against measurements, and an error of 10 kJ/mol changes one 8-fold at 300 °C. The methods share their entropies, whose error can be tenfold too, and isn't in the spread.", "200 °C": {"log10_of_the_rate_per_s": {"ωB97M-V": -14.9, "PBE0-D3(BJ)": -13.6, "r²SCAN-D4": -12.1, "ωB97M(2)": -18.7, "CCSD(T)": -15.8}, "spread_across_methods_in_powers_of_ten": 6.6, "in_ωB97M-V": {"set_by": "the products' parting", "ΔH_kJ_per_mol": 327, "log10_of_the_prefactor_of_exp(−ΔH/RT)_per_s": 21.2}}, "300 °C": {"log10_of_the_rate_per_s": {"ωB97M-V": -8.6, "PBE0-D3(BJ)": -7.5, "r²SCAN-D4": -6.3, "ωB97M(2)": -11.7, "CCSD(T)": -9.4}, "spread_across_methods_in_powers_of_ten": 5.4, "in_ωB97M-V": {"set_by": "the products' parting", "ΔH_kJ_per_mol": 326, "log10_of_the_prefactor_of_exp(−ΔH/RT)_per_s": 21.2}}, "400 °C": {"log10_of_the_rate_per_s": {"ωB97M-V": -4.1, "PBE0-D3(BJ)": -3.2, "r²SCAN-D4": -2.2, "ωB97M(2)": -6.8, "CCSD(T)": -4.8}, "spread_across_methods_in_powers_of_ten": 4.6, "in_ωB97M-V": {"set_by": "the products' parting", "ΔH_kJ_per_mol": 325, "log10_of_the_prefactor_of_exp(−ΔH/RT)_per_s": 21.1}}}, "species": [{"species": "Pt(MeCp)2", "name": "bis(methylcyclopentadienyl)platinum", "formula": "C12H14Pt", "spin": "singlet", "spins_tried": ["singlet", "triplet"], "starts_relaxed": {"by the learned potential": 66, "by DFT, until clearly higher": 9}, "in_PBE0-D3(BJ)": {"bonds_to_the_centre": [{"ligand": "MeCp", "count": 2, "binds": "by 3 of its 5 possible donor atoms", "distances_Å": {"Pt–C": [2.102, 2.221, 2.24, 2.768, 2.774]}, "sum_of_those_bonds'_orders": 1.17, "ligand's_intrinsic_charge_e": -0.31}], "angles_degrees": {"MeCp–Pt–MeCp": [180]}, "centre's_charge_e": {"intrinsic": 0.63, "Bader": 0.28}, "dipole_moment_D": 0.0, "highest_filled_level_eV": -4.99, "orbital_gap_eV": 3.54, "zero_point_energy_kJ_per_mol": 583.2, "entropy_at_298_K_J_per_mol_K": 476, "strongest_harmonic_infrared_bands_[cm⁻¹,km/mol]": [[801, 36], [831, 68], [1377, 32], [1613, 32], [3036, 86]], "atoms_Å": "Pt 0.000 0.000 0.000; C -1.416 -0.385 1.667; C -2.621 -0.307 0.836; C -3.579 -1.424 0.642; C -2.611 0.910 0.223; C -1.408 1.623 0.632; C -0.816 0.907 1.712; H -1.210 -1.187 2.361; H -4.384 -1.138 -0.034; H -3.078 -2.300 0.219; H -4.024 -1.738 1.590; H -3.306 1.250 -0.531; H -1.181 2.647 0.374; H -0.067 1.261 2.403; C 1.416 0.385 -1.667; C 2.621 0.305 -0.836; C 3.580 1.422 -0.644; C 2.610 -0.910 -0.223; C 1.407 -1.623 -0.632; C 0.815 -0.908 -1.712; H 1.210 1.187 -2.361; H 4.026 1.735 -1.592; H 4.386 1.136 0.032; H 3.081 2.299 -0.221; H 3.305 -1.251 0.531; H 1.179 -2.646 -0.373; H 0.065 -1.261 -2.403"}}, {"species": "Pt(MeCp)", "name": "(methylcyclopentadienyl)platinum", "formula": "C6H7Pt", "spin": "doublet", "⟨S²⟩_in_ωB97M-V": 0.783, "spins_tried": ["doublet", "quartet"], "starts_relaxed": {"by the learned potential": 50, "by DFT, until clearly higher": 2}, "in_PBE0-D3(BJ)": {"bonds_to_the_centre": [{"ligand": "MeCp", "count": 1, "binds": "by 2 of its 5 possible donor atoms", "distances_Å": {"Pt–C": [2.055, 2.058, 2.885, 2.902, 3.289]}, "sum_of_those_bonds'_orders": 1.6, "ligand's_intrinsic_charge_e": -0.07}], "centre's_charge_e": {"intrinsic": 0.07, "Bader": -0.04}, "centre's_intrinsic_spin_population": 0.36, "dipole_moment_D": 0.77, "highest_filled_level_eV": -5.48, "orbital_gap_eV": 2.81, "zero_point_energy_kJ_per_mol": 287.5, "entropy_at_298_K_J_per_mol_K": 376, "strongest_harmonic_infrared_bands_[cm⁻¹,km/mol]": [[752, 44], [869, 38], [1471, 37], [1513, 20], [3035, 22]], "atoms_Å": "Pt 0.000 0.000 0.000; C -1.862 -1.487 2.267; C -0.561 -1.953 2.072; C -0.113 -3.365 2.040; C 0.308 -0.804 1.869; C -0.537 0.381 1.947; C -1.883 -0.100 2.184; H -2.729 -2.121 2.399; H 0.260 -3.634 1.047; H 0.710 -3.534 2.740; H -0.925 -4.048 2.293; H 1.361 -0.831 2.124; H -0.203 1.361 2.264; H -2.758 0.530 2.253"}}, {"species": "MeCp", "name": "methylcyclopentadienyl radical", "formula": "C6H7", "smiles": "CC1=CC=C[CH]1", "spin": "doublet", "⟨S²⟩_in_ωB97M-V": 0.765}], "run_times": ["search over shapes, conformers and spins, with the learned potential OrbMol-v2, 3 runs (13 to 27 atoms): 31 to 529 s each on 4 vCPUs (AMD EPYC).", "PBE0-D3(BJ) relaxations and vibrations, in the DFT code (27 atoms): 1,725 s on 16 vCPUs (AMD EPYC).", "single points in four functionals, with PBE0's charges and bond orders, in the DFT code (27 atoms): 433 s on 16 vCPUs (AMD EPYC).", "PBE0-D3(BJ) relaxations and vibrations, in the DFT code (14 atoms): 483 s on 8 vCPUs (AMD EPYC).", "single points in four functionals, with PBE0's charges and bond orders, in the DFT code (14 atoms): 348 s on 8 vCPUs (AMD EPYC).", "PBE0-D3(BJ) relaxations and vibrations, in the DFT code (13 atoms): 57 s on 4 vCPUs (AMD EPYC).", "single points in four functionals, with PBE0's charges and bond orders, in the DFT code (13 atoms): 67 s on 4 vCPUs (AMD EPYC).", "PBE0 single points without and with spin–orbit coupling, in the DFT code (27 atoms): 44 s on 8 vCPUs (AMD EPYC).", "CCSD(T) in a triple-zeta basis, and MP2 in a quadruple-zeta one, in the DFT code (27 atoms): 80 s on one H200.", "PBE0 single points without and with spin–orbit coupling, in the DFT code, 2 runs (13 to 14 atoms): 19 to 196 s each on 4 vCPUs (AMD EPYC).", "CCSD(T) in a triple-zeta basis, and MP2 in a quadruple-zeta one, in the DFT code, in which at least one calculation stopped for want of memory (14 atoms): 294 s on 16 vCPUs (AMD EPYC).", "CCSD(T) in a triple-zeta basis, and MP2 in a quadruple-zeta one, in the DFT code (14 atoms): 1,070 s on 32 vCPUs (AMD EPYC).", "CCSD(T) in a triple-zeta basis, and MP2 in a quadruple-zeta one, in the DFT code (13 atoms): 118 s on 16 vCPUs (AMD EPYC).", "PBE0-D3(BJ) single points of the two unrelaxed fragments, in the DFT code (14 atoms): 28 s on 8 vCPUs (AMD EPYC)."]}